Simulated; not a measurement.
{"formula": "C13H21BrN2O", "space_group": "P-1", "property": "relaxed structure and formation energy", "method": {"name": "r²SCAN+rVV10", "program": "dft", "known_error": "On molecular and organic crystals with hydrogen in our tests, none with a Hubbard U, it put 14 formation energies 0.1 eV per atom below their measured enthalpies, and made volumes 5% too small, on average. Its competing phases and elements may have used any of our builds. Put on one zero, their energies agreed within 0.13 meV per atom in nine of ten, but about one magnetic run in fifty ended in another state."}, "notes": ["The hull is built from a list of measured and predicted phases of these elements, in the same method. Most of those were relaxed by a learned potential and then loosely by DFT, which in a few left the potential's cell as it was.", "The formation energy leaves out zero-point energy, which matters with so much hydrogen.", "The cohesive energy is relative to free atoms, and not to free molecules.", "An organic compound can lie far above the hull and still keep, since its bonds change only over high barriers.", "The groups are judged by their atoms' distances, and leave out bonds to metals.", "A label such as C1 counts that element's sites, in the structure's order.", "The formation energy is relative to graphite, H₂ molecules, O₂ molecules, N₂ molecules and solid Br₂.", "Our list of phases has no other structure of this formula, so none was compared.", "In a crystal of molecules, the gap in r²SCAN+rVV10 was typically 35 to 45% narrower than by G₀W₀ in our tests."], "values": {"formation_energy_eV_per_atom": -0.21, "energy_above_hull_meV_per_atom": 110, "cohesive_energy_eV_per_atom": 4.5, "band_gap_eV": 3.8, "gap_is_direct": false, "least_direct_gap_eV": 3.84, "density_g_per_cm3": 1.49, "volume_Å3_per_atom": 8.86, "magnetic_order": "none", "covalent_groups_of_non_metals_per_formula_unit": {"C13H19N2": 1, "H2O": 1}, "dimensions_of_bonding": 0, "is_polar": false, "nearest_neighbours_Å": {"H–O": 0.97, "C–H": 1.08, "C–N": 1.33, "H–Br": 2.38}, "neighbours": {"C1, C2, C4 and C8": "1 H at 1.08 to 1.09 Å and 2 C at 1.39 to 1.40 Å (C–C–C 116 to 122°)", "C3, C5, C9 and C11": "3 H at 1.09 Å and 1 C at 1.52 Å", "C6 and C10": "1 N at 1.39 Å and 2 C at 1.39 to 1.40 Å", "C7 and C12": "1 H at 1.09 to 1.10 Å, 1 N at 1.47 to 1.48 Å and 2 C at 1.52 Å", "C13": "1 H at 1.08 Å and 2 N at 1.33 Å (N–C–N 111°)", "H1, H2, H3, H4, H5, H6, H7, H8, H9, H10, H11, H12, H13, H14, H15, H16, H18, H19 and H21": "1 C at 1.08 to 1.10 Å", "H17 and H20": "1 O at 0.97 to 0.98 Å, facing 1 Br at 2.38 to 2.40 Å (O–H···Br 170 to 179°)", "O": "2 H at 0.97 and 0.98 Å (105° apart)", "N1 and N2": "3 C at 1.33 to 1.48 Å", "Br": "2 H at 2.38 and 2.40 Å (66° apart)"}, "lowest_mixture_of_other_formulas": [{"formula": "CH4", "space_group": "I-43m", "share_of_atoms": 0.395, "formation_energy_eV_per_atom": -0.258, "structure_is_from": "the Materials Project"}, {"formula": "C", "share_of_atoms": 0.263}, {"formula": "NH3·H2O", "space_group": "Pbca", "share_of_atoms": 0.184, "formation_energy_eV_per_atom": -0.675}, {"formula": "NH4Br", "space_group": "P-43m", "share_of_atoms": 0.158, "formation_energy_eV_per_atom": -0.6, "structure_is_from": "the Materials Project"}], "energy_above_that_mixture_meV_per_atom": 110}, "structure": {"cell": {"a": 8.731, "b": 8.888, "c": 9.681, "alpha": 76.81, "beta": 67.11, "gamma": 83.55}, "sites": [["C", "2i", 0.0131, 0.166, 0.3227], ["C", "2i", 0.0295, 0.8007, 0.8051], ["C", "2i", 0.0822, 0.5823, 0.1299], ["C", "2i", 0.1027, 0.8192, 0.5322], ["C", "2i", 0.1516, 0.8642, 0.0815], ["C", "2i", 0.1934, 0.7537, 0.7817], ["C", "2i", 0.2132, 0.7051, 0.0467], ["C", "2i", 0.2668, 0.7733, 0.5077], ["C", "2i", 0.2578, 0.4174, 0.4138], ["C", "2i", 0.3096, 0.7419, 0.6355], ["C", "2i", 0.3162, 0.1617, 0.566], ["C", "2i", 0.3807, 0.3212, 0.4756], ["C", "2i", 0.4355, 0.6785, 0.7988], ["H", "2i", 0.0299, 0.3874, 0.8961], ["H", "2i", 0.0303, 0.8942, 0.0736], ["H", "2i", 0.0462, 0.5711, 0.253], ["H", "2i", 0.0633, 0.1917, 0.0832], ["H", "2i", 0.0628, 0.8465, 0.4362], ["H", "2i", 0.1396, 0.127, 0.3086], ["H", "2i", 0.1389, 0.8646, 0.1981], ["H", "2i", 0.1317, 0.4707, 0.1004], ["H", "2i", 0.1479, 0.443, 0.5096], ["H", "2i", 0.2023, 0.1749, 0.6638], ["H", "2i", 0.2395, 0.9533, 0.0048], ["H", "2i", 0.2178, 0.3543, 0.3497], ["H", "2i", 0.322, 0.6718, 0.0776], ["H", "2i", 0.2903, 0.0986, 0.4933], ["H", "2i", 0.3111, 0.5265, 0.3404], ["H", "2i", 0.3569, 0.7642, 0.3949], ["H", "2i", 0.411, 0.1078, 0.1017], ["H", "2i", 0.4055, 0.0943, 0.6105], ["H", "2i", 0.4095, 0.3816, 0.549], ["H", "2i", 0.4737, 0.951, 0.1713], ["H", "2i", 0.4712, 0.3556, 0.1521], ["O", "2i", 0.4195, 0.0485, 0.1966], ["N", "2i", 0.2782, 0.7118, 0.8803], ["N", "2i", 0.4599, 0.6953, 0.6516], ["Br", "2i", 0.3904, 0.2894, 0.8862]], "relaxed_in": "r²SCAN+rVV10", "before_relaxation": {"source": "a measured one from the Crystallography Open Database", "space_group": "P-1", "cell": {"a": 8.966, "b": 9.164, "c": 9.736, "alpha": 77.35, "beta": 66.42, "gamma": 83.55}, "sites": [["C", "2i", 0.0087, 0.1705, 0.3207], ["C", "2i", 0.0294, 0.7956, 0.8068], ["C", "2i", 0.0786, 0.5845, 0.1302], ["C", "2i", 0.1081, 0.8194, 0.5339], ["C", "2i", 0.1434, 0.8584, 0.0852], ["C", "2i", 0.19, 0.7521, 0.7832], ["C", "2i", 0.2055, 0.7043, 0.0493], ["C", "2i", 0.2673, 0.7759, 0.5095], ["C", "2i", 0.2708, 0.4129, 0.4132], ["C", "2i", 0.3062, 0.7428, 0.6378], ["C", "2i", 0.3255, 0.1626, 0.5595], ["C", "2i", 0.3887, 0.3171, 0.4737], ["C", "2i", 0.4259, 0.6807, 0.8009], ["H", "2i", 0.0162, 0.3855, 0.8948], ["H", "2i", 0.0445, 0.8847, 0.0664], ["H", "2i", 0.0471, 0.5716, 0.2397], ["H", "2i", 0.0492, 0.1984, 0.0954], ["H", "2i", 0.0768, 0.8432, 0.4501], ["H", "2i", 0.1158, 0.1399, 0.3098], ["H", "2i", 0.1208, 0.8574, 0.1915], ["H", "2i", 0.1239, 0.4908, 0.0975], ["H", "2i", 0.1729, 0.4336, 0.4981], ["H", "2i", 0.226, 0.1722, 0.6475], ["H", "2i", 0.2255, 0.9315, 0.0206], ["H", "2i", 0.243, 0.3602, 0.3509], ["H", "2i", 0.2965, 0.6746, 0.0836], ["H", "2i", 0.3036, 0.1114, 0.4926], ["H", "2i", 0.3212, 0.5064, 0.3519], ["H", "2i", 0.3452, 0.7689, 0.4116], ["H", "2i", 0.407, 0.1, 0.117], ["H", "2i", 0.4067, 0.1056, 0.5933], ["H", "2i", 0.407, 0.3685, 0.5449], ["H", "2i", 0.47, 0.963, 0.173], ["H", "2i", 0.4941, 0.3493, 0.1583], ["O", "2i", 0.4233, 0.0459, 0.195], ["N", "2i", 0.2714, 0.7115, 0.8823], ["N", "2i", 0.4525, 0.6979, 0.654], ["Br", "2i", 0.3971, 0.2919, 0.8924]]}}, "measured": ["Measured at 223 K: a = 8.966 Å, b = 9.164 Å, c = 9.736 Å, α = 77.35°, β = 66.42° and γ = 83.55° (Huynh et al., Organometallics, 2006; COD 4075237). The relaxed volume is 5.8% smaller. In the measured cell, the relaxed fractional coordinates put every atom but H within 0.12 Å of its measured place, and every H within 0.25 Å. A measured place of H is often rough, above all where it was found with X-rays, which hardly see H and put it too near the atom that it is bonded to."], "notes_on_the_results": {"notes": ["DFT reaches this structure both by itself and after a learned potential has taken the relaxation's first steps. No distortion of lower symmetry was looked for, except any that an order of spins or orbitals brings, so the crystal may be unstable against one.", "Its volume ends 6% smaller than in the measured structure from which it began. The calculation leaves out thermal and zero-point expansion.", "The strongest bonds, judged by their lengths, form separate C₁₃H₁₉N₂ and H₂O groups and single Br atoms, and the shortest contact between those is H–H at 2.11 Å. That joins two of one kind of part, and not parts of different kinds. Between atoms other than H it is C–O at 2.88 Å.", "No moments survive from a start with parallel spins.", "The band gap is indirect, from the zone-boundary point k = (0.5, 0.5, 0.5) to the zone-boundary point k = (0, 0.5, 0.5). The least direct gap lies at a point near k = (0.17, 0.56, 0.33). Here k is in the reciprocal axes of the conventional cell."]}, "run_times": {"relaxation_and_ground_state": ["The learned potential PET-MAD, first guess at the structure, which DFT may not use (76 atoms): 77 s on 4 vCPUs (AMD EPYC).", "r²SCAN+rVV10 single point, 2 runs (76 atoms, 18 k-points, spin-polarised): 12 s each on 16 vCPUs (AMD EPYC).", "r²SCAN+rVV10 relaxation, 3 runs (76 atoms): from 29 s (12 k-points, 13 steps) to 32 s (75 k-points, 2 steps) on 16 vCPUs (AMD EPYC), summing to 91 s.", "r²SCAN+rVV10 single point with band energies, 2 runs (76 atoms, 18 k-points): 29 s (bands at 78 k-points) and 51 s (bands at 45 k-points) on 16 vCPUs.", "Together these used 57 vCPU-minutes."]}}